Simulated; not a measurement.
{"series": "Core levels of the compounds MMe2(OiPr), as free molecules", "what_changes": "the central atom M", "about": "These values are gathered from the members' own records, and the series may have further members that aren't given here. A pair of members is compared in the methods that have both. The methods disagree on it if two put it in opposite orders, each by more than any stated margin, and it's otherwise too close to tell if one is within that margin. Signs are counted likewise. A percentage is null where the mean size is within the margin. Agreement between methods doesn't show that they're right.", "quantities": [{"quantity": "C 1s binding energy from the vacuum level, in eV", "methods_and_checks": ["Plane-wave PAW DFT in VASP 6.6.1, as the difference of total energies with and without a core hole, corrected on a surface for the hole's periodic images. Each functional takes the same structure, which r²SCAN+rVV10 in our DFT code relaxed, mostly from a learned potential's proposal. Each element's binding energies are tied to one measured line, so the functionals' agreement on their size shows little, and it's their changes between members that test them. The runs have a frozen core, and on our test molecules r²SCAN's 2p shifts of Al, Si, P and S were on average 6 to 7% larger than all-electron PySCF's, by up to 0.6 eV, and some metals' were off by as large a share or more. A small shift whose initial- and final-state parts nearly cancel can be off by a larger one. A member with unlike atoms of an element gives the sort that its note names. Unless the quantity names an element, that atom can be of another element from one member to the next, as the one that binds comes first. Outside metals each face has its own zero, its vacuum level, so a change of binding energy between faces includes that of their potentials, and spectra wouldn't show it as it stands. Members can differ in their site and coverage, and their own records have the known errors."], "members": [{"member": "AlMe2(OiPr)", "note": "1s of C bonded to 3 H and Al; its sort is unchecked against measurements", "r²SCAN": 289.54, "HSE06": 289.57, "RPBE": 289.52, "PBEsol": 289.63}, {"member": "GaMe2(OiPr)", "note": "1s of C bonded to 3 H and Ga; its sort is unchecked against measurements", "r²SCAN": 289.82, "HSE06": 289.85, "RPBE": 289.79, "PBEsol": 289.92}, {"member": "InMe2(OiPr)", "note": "1s of C bonded to 3 H and In; its sort is unchecked against measurements", "r²SCAN": 289.75, "HSE06": 289.79, "RPBE": 289.71, "PBEsol": 289.86}], "agreement": {"margin": 0.1, "all methods": {"on_each_member's_sign": {"agree": 3, "disagree": 0}, "on_each_pair's_order": {"agree": 2, "disagree": 0, "too_close_to_tell": 1}}, "HSE06 against r²SCAN": {"on_each_member's_sign": {"agree": 3, "disagree": 0}, "on_each_pair's_order": {"agree": 2, "disagree": 0, "too_close_to_tell": 1}, "mean_difference": 0.0333, "mean_absolute_difference_as_percent_of_the_mean_size": 0.0, "mean_absolute_difference_in_changes_between_members_as_percent_of_their_mean_size": 3.6}, "RPBE against r²SCAN": {"on_each_member's_sign": {"agree": 3, "disagree": 0}, "on_each_pair's_order": {"agree": 2, "disagree": 0, "too_close_to_tell": 1}, "mean_difference": -0.03, "mean_absolute_difference_as_percent_of_the_mean_size": 0.0, "mean_absolute_difference_in_changes_between_members_as_percent_of_their_mean_size": 7.1}, "PBEsol against r²SCAN": {"on_each_member's_sign": {"agree": 3, "disagree": 0}, "on_each_pair's_order": {"agree": 2, "disagree": 0, "too_close_to_tell": 1}, "mean_difference": 0.1, "mean_absolute_difference_as_percent_of_the_mean_size": 0.0, "mean_absolute_difference_in_changes_between_members_as_percent_of_their_mean_size": 7.1}}}, {"quantity": "O 1s binding energy from the vacuum level, in eV", "methods_and_checks": ["Plane-wave PAW DFT in VASP 6.6.1, as the difference of total energies with and without a core hole, corrected on a surface for the hole's periodic images. Each functional takes the same structure, which r²SCAN+rVV10 in our DFT code relaxed, mostly from a learned potential's proposal. Each element's binding energies are tied to one measured line, so the functionals' agreement on their size shows little, and it's their changes between members that test them. The runs have a frozen core, and on our test molecules r²SCAN's 2p shifts of Al, Si, P and S were on average 6 to 7% larger than all-electron PySCF's, by up to 0.6 eV, and some metals' were off by as large a share or more. A small shift whose initial- and final-state parts nearly cancel can be off by a larger one. A member with unlike atoms of an element gives the sort that its note names. Unless the quantity names an element, that atom can be of another element from one member to the next, as the one that binds comes first. Outside metals each face has its own zero, its vacuum level, so a change of binding energy between faces includes that of their potentials, and spectra wouldn't show it as it stands. Members can differ in their site and coverage, and their own records have the known errors."], "members": [{"member": "AlMe2(OiPr)", "note": "1s of O bonded to C and Al; its sort is unchecked against measurements", "r²SCAN": 536.8, "HSE06": 536.75, "RPBE": 536.7, "PBEsol": 536.92}, {"member": "GaMe2(OiPr)", "note": "1s of O bonded to C and Ga; its sort is unchecked against measurements", "r²SCAN": 536.43, "HSE06": 536.39, "RPBE": 536.37, "PBEsol": 536.61}, {"member": "InMe2(OiPr)", "note": "1s of O bonded to C and In; its sort is unchecked against measurements", "r²SCAN": 535.75, "HSE06": 535.7, "RPBE": 535.69, "PBEsol": 535.95}], "agreement": {"margin": 0.1, "all methods": {"on_each_member's_sign": {"agree": 3, "disagree": 0}, "on_each_pair's_order": {"agree": 3, "disagree": 0}}, "HSE06 against r²SCAN": {"on_each_member's_sign": {"agree": 3, "disagree": 0}, "on_each_pair's_order": {"agree": 3, "disagree": 0}, "mean_difference": -0.0467, "mean_absolute_difference_as_percent_of_the_mean_size": 0.0, "mean_absolute_difference_in_changes_between_members_as_percent_of_their_mean_size": 1.0}, "RPBE against r²SCAN": {"on_each_member's_sign": {"agree": 3, "disagree": 0}, "on_each_pair's_order": {"agree": 3, "disagree": 0}, "mean_difference": -0.0733, "mean_absolute_difference_as_percent_of_the_mean_size": 0.0, "mean_absolute_difference_in_changes_between_members_as_percent_of_their_mean_size": 3.8}, "PBEsol against r²SCAN": {"on_each_member's_sign": {"agree": 3, "disagree": 0}, "on_each_pair's_order": {"agree": 3, "disagree": 0}, "mean_difference": 0.167, "mean_absolute_difference_as_percent_of_the_mean_size": 0.0, "mean_absolute_difference_in_changes_between_members_as_percent_of_their_mean_size": 7.6}}}]}